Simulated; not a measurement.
{"formula": "Li4(OH)3Br", "space_group": "P2_1/m", "property": "lattice thermal conductivity", "of": {"temperature_K": 600}, "method": {"name": "the phonons' Boltzmann equation with three-phonon, four-phonon and isotope scattering, and wave-like tunnelling between branches, on forces from r²SCAN", "program": "The DFT code, phono3py 4.13 and FourPhonon 1.3, with our own scripts for the force constants", "known_error": "In our tests near 300 K, some in PBEsol, crystals that were too anharmonic for this method or had imaginary modes came out at 0.3 to 4 times the measured value."}, "notes": ["An element's sites are numbered in the order in which the structure lists them.", "Wavevectors q are in the reciprocal axes of the conventional cell.", "The remaining notes are on the crystal's structure and ground state.", "The gap in r²SCAN is typically 20 to 30% too narrow, by our tests."], "caution": "Some of these results are doubtful; see the notes after them.", "values": {"conductivity_W_per_m_K": null}, "structure": {"cell": {"a": 5.385, "b": 7.536, "c": 6.489, "beta": 93.14}, "sites": [["Li", "2e", 0.0732, 0.25, 0.4226], ["Li", "2e", 0.4007, 0.25, 0.19], ["Li", "4f", 0.3503, 0.5216, 0.6339], ["O", "2e", 0.7543, 0.25, 0.2669], ["O", "4f", 0.2896, 0.0552, 0.3539], ["H", "2e", 0.8351, 0.25, 0.1378], ["H", "4f", 0.1948, 0.5301, 0.272], ["Br", "2e", 0.1704, 0.25, 0.8339]], "relaxed_in": "r²SCAN", "starting_structure": "a measured one from the Crystallography Open Database"}, "ground_state": {"method": "r²SCAN", "program": "dft", "energy_above_hull_meV_per_atom": 0, "magnetic_order": "none"}, "notes_on_the_results": {"notes": ["The conductivity isn't settled, since in displacements as large as thermal motion's at 600 K the cubic forces are 37.3% of the harmonic ones, and we trust force constants of the lattice at rest only up to 30%. The fitted force constants give no imaginary phonon.", "The calculation gives its phonons a mean width of 33.2% of their frequencies, counting none as over 100%, which is too wide for the method, whose limit is 8%. That width may be the method's error, since the crystal has stiff bonds, with phonons up to 3779 cm⁻¹, and where such bonds swing, as in a molecular ion, this method can overstate four-phonon scattering. Without four-phonon scattering, whose calculated rates are unsure once they are so high, the mean width would be 4.9%. The solution itself came to 1.88 W/(m K), as a mean over directions. That and the figures below may be far off, and count as no values. In our tests, crystals that were too anharmonic mostly came out at 0.4 to 0.9 times their measured conductivities, but CuI at 4 times. The force constants were fitted to the forces in 70 randomly displaced supercells, with Born charges found by perturbation theory with r²SCAN.", "By direction, the solution came to 1.82 W/(m K) along a, 1.94 along b and 1.86 along c, and its principal values are 1.66, 1.94 and 2.05. The lowest lies 41° from a.", "The heat capacity is 2.87 MJ/(m³ K). In displacements as large as classical thermal motion's, the cubic forces are 37% of the harmonic ones. The strongest bonds set that figure, which says little of a loosely held atom. Over all the modes, most of which carry little heat, the phonons' widths are on average 33.2% of their frequencies, and would be 4.9% without four-phonon scattering. Four-phonon collisions make 44% of the scattering of those that carry the heat.", "Half of the heat is carried by phonons below 43 cm⁻¹, and nine tenths below 146, in a spectrum that reaches 3779 and whose widest gap runs from 809 to 3745. Half is carried by free paths of over 6.3 nm, in modes that hold 0.58% of the heat capacity. Half is carried by phonons that are faster than 2.1 km/s, and half by those that live longer than 2.7 ps. These medians follow whichever modes still carry the heat, so more scattering can raise them.", "By frequency, in steps of 50 cm⁻¹ from zero, the shares of the heat are 63, 17, 9, 3, 1 and 2%, with 4% above 300. By branch, counted from the lowest at each wavevector, the first 6 carry 23, 25, 24, 2, 3 and 2%, and the other 60 together 21%.", "These are the 8 modes with the largest shares of the heat on this mesh of 315 wavevectors, each with its number of equivalent wavevectors, its frequency, speed and lifetime, and their joint share: branch 3 at q = (0, 0, 1/7), ×2, 32 cm⁻¹, 4.3 km/s, 8.3 ps, 4.8%; branch 3 at q = (1/9, 0, 0), ×2, 33 cm⁻¹, 4.4 km/s, 7.5 ps, 4.1%; branch 3 at q = (0, 1/5, 0), ×2, 37 cm⁻¹, 3.9 km/s, 5.6 ps, 3.4%; branch 3 at q = (0, 1/5, 1/7), ×4, 44 cm⁻¹, 3.4 km/s, 4.2 ps, 2.9%; branch 3 at q = (1/9, 1/5, 0), ×4, 49 cm⁻¹, 3.7 km/s, 2.6 ps, 2.2%; branch 1 at q = (1/9, 1/5, 0), ×4, 22 cm⁻¹, 2.1 km/s, 7.8 ps, 2.0%; branch 2 at q = (1/9, 0, 0), ×2, 18 cm⁻¹, 2.6 km/s, 9.4 ps, 1.8%; branch 2 at q = (1/9, 1/5, 0), ×4, 28 cm⁻¹, 2.3 km/s, 5.7 ps, 1.8%. The modes nearest Γ also stand for the longer waves that the mesh misses, so their shares, and those of the lowest frequencies, depend on the mesh. The four-phonon rates are sampled at random, so the lifetime and share of a mode that is scattered mostly that way can be far off.", "It would be 31% higher without four-phonon scattering, the same with one isotope of each element, and the same by relaxation times, which treat every collision as resisting the flow. Tunnelling between modes gives 70% of it, or 1.3 W/(m K), which is left out of the shares of the heat above. Our own correction for the longest sound waves, which phono3py's mesh samples poorly, gives 5% of the conductivity. In grains of 100 nm, whose walls scatter every phonon, it is 1.82 W/(m K), or 97% as much. That includes 1.3 W/(m K) of tunnelling, which was calculated again with the walls' scattering added to the modes' widths. Of the heat in those grains, tunnelling aside, half is carried below 44 cm⁻¹ and nine tenths below 160, and the lowest three branches carry 69%. With tunnelling, the conductivity within such a grain is 1.76 W/(m K) along a, 1.88 along b and 1.80 along c. Tunnelling isn't calculated again for the mean values without four-phonon scattering and with one isotope of each element, but is held at 1.3 W/(m K).", "By the fitted force constants, the lowest optical mode at Γ is 64 cm⁻¹, moving the atoms mostly along a, with 99% of its kinetic energy on Br; and the lowest mode of the waves that double the cell, at q = (0, 0, 1/2), is 29 cm⁻¹, moving the atoms mostly along b, with 59% of its kinetic energy on Br, 25% on O (18% on O2) and 15% on Li. Under 40 cm⁻¹ the fit can be off by tens of cm⁻¹, and can hide a weak instability. A mode can be low because its atoms are heavy, so these shares needn't show which atom is held most loosely.", "At 600 K its phonons are strongly damped. Heat then also shifts their frequencies, which is left out, and can change the value by a third or more. The widths and the four-phonon share may be too high, and the conductivity too low, since the crystal has stiff bonds, with phonons up to 3779 cm⁻¹, and where such bonds swing, as in a molecular ion, this method can overstate four-phonon scattering. Hydrogen's zero-point motion is large, and its effect on the force constants is left out. In our test, r²SCAN gave LiH 1.5 times its measured conductivity, and NaH 3 times a pressed pellet's.", "A separate calculation of its harmonic spectrum, by frozen waves, found no imaginary mode at its own wavevectors."]}, "run_times": {"this_property": ["Drawing of randomly displaced supercells: 3 s on 4 vCPUs (AMD EPYC).", "r²SCAN single point, 70 runs: from 6 s (88 atoms, 4 k-points) to 14 s (110 atoms, 2×2×2 k-mesh) on 16 vCPUs (AMD EPYC), summing to 11 min.", "r²SCAN single point, 4 runs (66 atoms, 4 k-points): 16 to 17 s each on 4 vCPUs (AMD EPYC), summing to 67 s.", "r²SCAN DFPT permittivity and Born charges with their ground state (22 atoms, 36 k-points, further k-points of its own for the field's response): 9 s on 16 vCPUs (AMD EPYC).", "phono3py and FourPhonon, phonon Boltzmann transport with three-phonon scattering and randomly sampled four-phonon processes, after a fit of force constants to given forces (22 atoms, 315 three-phonon q-points): 8.2 min on 16 vCPUs (AMD EPYC).", "Together these used 5.1 vCPU-hours."]}}